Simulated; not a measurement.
{"formula": "HfPt12Sn3", "space_group": "P4/mmm", "property": "Mössbauer parameters", "of": {"nucleus": "119Sn"}, "method": {"name": "r²SCAN", "program": "dft", "known_error": "In our tests its isomer shifts missed 27 measured ones by 0.12 mm/s on average, and its splittings were typically a quarter off, and too large for tin(II)."}, "notes": ["The parameters are for atoms at rest. Velocities are for the γ ray of 23.87 keV. The splitting has the sign of eQVzz, for the excited level's tabulated quadrupole moment Q of −132 mb (Stone, IAEA, INDC(NDS)-0833, 2021). A site's number counts its element's sites in the structure's order.", "The isomer shift is against CaSnO₃ or SnO₂, from the density at the nucleus by a straight line that is fitted to the measured shifts of 27 sites. How well it ranks similar crystals hasn't been tested.", "Spin–orbit coupling is left out, which can move the gradients at and beside Hf, Pt and Sn. In our tests it moved some heavy elements' by next to nothing, and Bi's in Bi₂Se₃ by over half."], "structure": {"cell": {"a": 4.016, "c": 16.124}, "sites": [["Hf", "1a", 0, 0, 0], ["Pt", "1c", 0.5, 0.5, 0], ["Pt", "1d", 0.5, 0.5, 0.5], ["Pt", "2h", 0.5, 0.5, 0.2491], ["Pt", "4i", 0, 0.5, 0.122], ["Pt", "4i", 0, 0.5, 0.3747], ["Sn", "1b", 0, 0, 0.5], ["Sn", "2g", 0, 0, 0.2499]], "relaxed_in": "r²SCAN", "starting_structure": "a calculated one from the Alexandria database"}, "values": {"sites": {"Sn1": {"isomer_shift_mm_per_s": 1.41, "quadrupole_splitting_mm_per_s": -0.04, "Vzz_1e21_V_per_m2": 0.54, "asymmetry": 0, "Vzz_axis": "along c"}, "Sn2": {"isomer_shift_mm_per_s": 1.42, "quadrupole_splitting_mm_per_s": -0.09, "Vzz_1e21_V_per_m2": 1.04, "asymmetry": 0, "Vzz_axis": "along c"}}, "mean_isomer_shift_mm_per_s": 1.42}, "ground_state": {"method": "r²SCAN", "program": "dft", "energy_above_hull_meV_per_atom": 0, "magnetic_order": "none"}, "notes_on_the_results": {"notes": ["At Sn1, a coarser mesh of k-points changes the quadrupole splitting by 0.01 mm/s.", "At Sn2, a coarser mesh of k-points changes the quadrupole splitting by 0.01 mm/s.", "By Löwdin's projections, Sn1's valence shell holds 1.44 s and 2.57 p electrons, of which the p orbital along the axis of Vzz holds 0.85 electrons, and the two across it 0.86 each on average; Sn2's valence shell holds 1.45 s and 2.59 p electrons, of which the p orbital along the axis of Vzz holds 0.86 electrons, and the two across it 0.86 each on average. These counts move charge from anions to cations, so they compare only between sites with like neighbours, and to about 0.03 electron. In our tests an imbalance of under 0.2 electron followed the gradient poorly. In a few test crystals an s electron was worth about +3.6 mm/s of shift, and a p electron −0.4."]}, "run_times": {"this_property": ["r²SCAN single point with electric field gradients (16 atoms, 726 k-points): 11 s on 16 vCPUs (AMD EPYC).", "r²SCAN single point with electric field gradients (16 atoms, 324 k-points): 29 s on 4 vCPUs (AMD EPYC).", "r²SCAN single point (16 atoms, 864 k-points): 22 s on 16 vCPUs (AMD EPYC).", "Together these used 11 vCPU-minutes."]}}